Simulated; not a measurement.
{"formula": "K2Ag2GeSe4", "space_group": "Fddd", "property": "refractive index and optical absorption", "method": {"name": "r²SCAN+rVV10 by independent particles, moved to HSE06's gap, without excitons, local fields, phonons or spin–orbit coupling", "program": "dft", "known_error": "In our tests on 54 crystals with direct gaps over 1.2 eV, it missed the refractive index measured below the gap by 3% on average, while Abbe numbers were about a quarter too high, and absorption near the edge was often only half the measured."}, "notes": ["The onsets share the error of HSE06's gap. In our tests on 80 compounds of Cu or Ag, HSE06 missed the measured gap by 0.35 eV on average, and was usually too narrow.", "The remaining notes are on the crystal's structure and ground state.", "r²SCAN+rVV10 puts Cu's and Ag's filled d levels too high, so such a compound's gap is typically 0.6 to 1.1 eV too narrow, and can close."], "structure": {"origin_choice": 2, "cell": {"a": 6.613, "b": 13.646, "c": 21.678}, "sites": [["K", "16g", 0.125, 0.125, 0.3111], ["Ag", "16g", 0.125, 0.125, 0.552], ["Ge", "8a", 0.125, 0.125, 0.125], ["Se", "32h", 0.07, 0.267, 0.4371]], "relaxed_in": "r²SCAN+rVV10", "starting_structure": "a calculated one from the Materials Project"}, "values": {"refractive_index_at_long_wavelengths": 2.43, "electronic_permittivity": 5.91, "refractive_index_at_589_nm": 2.69, "refractive_index_at_589_nm_by_polarisation": {"along a": 2.62, "along b": 2.6, "along c": 2.84}, "birefringence_at_long_wavelengths": 0.074, "birefringence_at_589_nm": 0.236, "abbe_number": null, "onset_of_direct_absorption_at_1_per_μm_eV": 2.3, "onset_above_band_gap_eV": 0.27, "onset_of_direct_absorption_at_10_per_μm_eV": 2.8, "direct_absorption_at_589_nm_per_μm": 0, "efficiency_of_an_ideal_solar_cell_0.5_μm_thick_by_direct_absorption_percent": 13.7}, "ground_state": {"method": "r²SCAN+rVV10", "program": "dft", "energy_above_hull_meV_per_atom": 0, "magnetic_order": "none"}, "notes_on_the_results": {"notes": ["Every transition is moved up by 0.56 eV, which makes the least direct gap 2.10 eV, as in HSE06. The band gap in HSE06 is 2.03 eV, and without phonons nothing is absorbed between the two.", "The transition across r²SCAN+rVV10's least direct gap, at Γ, is forbidden or nearly so: its Kane energy 2|p|²/m is under 0.01 eV. The first transition at that point whose mean Kane energy is 1 eV or more lies 0.14 eV higher.", "Some polarisation reaches 1 per μm at 2.25 eV, and at 2.71 eV all of them do, a spread of 0.46 eV. By axis, it is first reached at 2.69 eV along a, 2.71 eV along b and 2.25 eV along c.", "Up to 9 eV, the mean ε₂, smoothed, has peaks of 5.7 at 4.0 eV and 7.6 at 5.0 eV.", "The mean index rises by 0.2858 from 656 to 486 nm, for an Abbe number of 5.9, which doesn't count, since the crystal absorbs at or near those wavelengths.", "Sunlight (AM1.5G) offers 14.0 mA/cm² above the band gap of 2.03 eV, of which a film 500 nm thick on a mirror, with no reflection at its front, absorbs 8.7 by direct transitions. With only the radiative loss of a perfect absorber with that gap, a film's efficiency would be 13.7%."]}, "run_times": {"this_property": ["HSE06 single point with band energies (18 atoms, 45 k-points, bands at 5 k-points): 56 s on 32 vCPUs (AMD EPYC).", "r²SCAN+rVV10 single point with independent-particle optics, 2 runs (18 atoms, 48 k-points): 58 s (1 k-point for the optics, 33 empty bands) and 17 min (88 empty bands) on 4 vCPUs (AMD EPYC).", "Together these used 1.7 vCPU-hours."]}}